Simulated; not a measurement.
{"formula": "Ga5Al2", "space_group": "P4/mbm", "property": "plasma frequency and Fermi velocity", "method": {"name": "r²SCAN", "program": "The DFT code and BoltzTraP2 26.3.1", "known_error": "In our tests on 28 metals, its plasma frequencies missed the measured ones by 13% in the median and were mostly too high, most of all in the magnets Fe and FeSn, at 1.7 and 2.6 times the measured."}, "notes": ["BoltzTraP2 interpolated the bands from 10350 irreducible k-points. The sums over the Fermi surface are at 300 K, without spin–orbit coupling. The plasma frequency is Drude's, unscreened. All electrons are taken to have one mean free path λ, which isn't calculated. Correlations that make electrons heavier are left out."], "structure": {"cell": {"a": 9.339, "c": 2.791}, "sites": [["Ga", "2c", 0, 0.5, 0.5], ["Ga", "8j", 0.0609, 0.2045, 0.5], ["Al", "4g", 0.1817, 0.6817, 0]], "relaxed_in": "r²SCAN", "starting_structure": "a calculated one from the Open Quantum Materials Database"}, "values": {"plasma_frequency_eV": 9.04, "rms_fermi_velocity_1e5_m_per_s": 12.4, "resistivity_times_mean_free_path_1e-16_ohm_m2": 8.01, "lowest_plasma_frequency_eV": 8.94, "highest_plasma_frequency_eV": 9.09, "resistivity_times_mean_free_path_along_best_axis_1e-16_ohm_m2": 7.9, "resistivity_times_mean_free_path_along_worst_axis_1e-16_ohm_m2": 8.07}, "ground_state": {"method": "r²SCAN", "program": "dft", "energy_above_hull_meV_per_atom": 94, "magnetic_order": "none"}, "notes_on_the_results": {"notes": ["The plasma frequency is 9.09 eV in the ab plane and 8.94 along c, with a root mean square of 9.04. On their own k-mesh, these sums have 0.36 states per eV and atom at the Fermi level.", "The resistivity times λ is 8.07 × 10⁻¹⁶ Ω m² in the ab plane and 7.90 along c, with a harmonic mean of 8.01."]}, "run_times": {"this_property": ["r²SCAN single point with band energies, 21 runs (14 atoms, 180 k-points): from 7 s (bands at 45 k-points) to 1.9 min (bands at 1,479 k-points) on 16 vCPUs, summing to 16 min.", "BoltzTraP2, band interpolation and Boltzmann transport, 5 runs (14 atoms, 12 bands): from 20 s (588 irreducible k-points) to 54 s (1,472 irreducible k-points) on 4 vCPUs (AMD EPYC), summing to 3.0 min.", "BoltzTraP2, band interpolation and Boltzmann transport, 2 runs (14 atoms, 12 bands): 87 s (3,872 irreducible k-points) and 9.0 min (10,350 irreducible k-points) on 32 vCPUs (Intel Xeon).", "Together these used 10 vCPU-hours."]}}